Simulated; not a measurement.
{"material": "amorphous Al₂O₃", "defect": "interstitial H", "method": "These results are calculated by density functional theory, in the hybrid HSE06 unless a key names another functional. The film is modelled by 6 periodic cells, with no surface, which were chosen from 8 for a low energy and a wide gap. First the learned potential PET-MAD-S 1.6 quenched them from the melt at about 60 K/ps, with springs to keep hot anions from pairing. r²SCAN then aged each by keeping whichever of over 100 local disturbances lowered it, and r²SCAN+rVV10 relaxed it to zero stress. Plain r²SCAN then relaxed its atoms once more. Each site is a random hollow of a cell. The film only relaxes about the defect, and isn't melted or annealed with it, so an impurity that was there during growth may be bonded otherwise. The search can move the defect by a bond or more, and to another place at each charge. Our plane-wave PAW DFT code relaxed each charge at fixed volume and spin, first in r²SCAN (500 eV) from distorted starts and from the neighbouring charges' structures, and then in HSE06 (450 eV) from the best of those, at the k-point (¼, ¼, ¼), with Γ too for the band edges. Spin–orbit coupling and zero-point motion are left out. Charged cells have Kumagai and Oba's correction, and vertical levels that of Gake et al., both in our own code, with the film's dielectric constants from perturbation theory in r²SCAN, at Γ in one to three of its cells.", "known_error": "In our tests, mostly on vacancies, H and main-group guests in oxides and nitrides, a site's thermodynamic level in HSE06 moved by 0.05 eV in VASP at the same structures (root mean square), by 0.2 in a cell four times as large, and by 0.2 with 60% more starts, which moved a mean of six sites by 0.1. Most hardly moved, and a few by 1 eV or more. Those starts moved HSE06's vertical levels by 0.4 eV, and formation energies in both HSE06 and r²SCAN by 0.2, apart from two sites in Si₃N₄. Where we compared them, HSE06's gaps of such cells lay from about 1.5 eV under measured ones (SiO₂ and AlN) to about 1 over (Nb₂O₅), so whether a level near an edge is in a real film's gap isn't settled.", "check_against_measurements": "In HSE06, eleven vertical levels in amorphous oxides were 0.9 eV from measured absorption, photoemission and detrapping energies (root mean square), which misses our bar of 0.6, though an absorption also has the attraction that these leave out. The error in a change was 1.2 eV, against 2.1 for predicting none. HSE06's thermodynamic levels in two silicate glasses failed against redox potentials in melts: under 80% of pairs were in order, and changes were worse than predicting none. A melt compensates each charge and these cells don't, and the errors follow the defect's charge, by about 1 eV for each unit.", "definitions": "A level is the Fermi level at which two relaxed charges are equal in energy, whatever barrier lies between them. A vertical level keeps the atoms of its first charge, and has no attraction between electron and hole. Each method's edges are its own highest filled and lowest empty levels of the same cell with nothing added. They can be tail states, and they and the film's own traps can lie on the miscoordinated atoms that a fast quench leaves. U is the level at which a charge gains an electron less that at which it loses one. It is given only at sites where every carrier is on or beside the defect, so its mean needn't be the difference of the mean levels. A carrier counts as spread if under about half of it lies in a sphere of 15 atoms' volume. So small a cell can't hold a shallow, hydrogen-like state. A state with no unpaired electron is spin-restricted. Each method has its own state of each charge, which is the lowest that it found, except that one with a spread carrier has to be 0.7 eV lower to count, and one with a carrier trapped elsewhere 0.5 eV. Charges that weren't tried can be lower, as the film itself can trap further carriers. A bond is any contact within 0.45 Å of the covalent radii's sum that no third atom bridges at over 80°. Formation energies have the Fermi level at the method's own valence edge, and exchange atoms with H₂ molecules. They leave out what the glass itself gained, where undoing the defect shows a gain. An atom's spin or share is that in its Voronoi cell.", "charges_tried": ["+1", "0", "−1"], "site": "7 of 12", "place_angstrom": [10.66, 10.88, 8.45], "the_host_cells_atoms_by_number_of_bonds_in_r2scan": {"Al": {"4": 16, "5": 25, "6": 3}, "O": {"3": 57, "4": 9}}, "structure_before_relaxing_made_from_the_r2scan_host": {"lattice_angstrom": [[10.449, 0.259, -0.019], [0.262, 10.756, 0.165], [-0.018, 0.166, 10.526]], "positions_angstrom": {"Al1": [6.58, 10.98, 6.12], "Al2": [1.52, 3.31, 2.31], "Al3": [10.37, 10.93, 10.51], "Al4": [8.77, 9.14, 6.63], "Al5": [0.96, 8.06, 4.69], "Al6": [7.98, 6.15, 5.68], "Al7": [7.41, 5.79, 0.95], "Al8": [1.61, 1.05, 4.25], "Al9": [8.69, 9.91, 3.99], "Al10": [6.87, 8.11, 9.58], "Al11": [3.22, 6.97, 6.41], "Al12": [0.59, 3.12, 9.96], "Al13": [7.49, 10.69, 8.89], "Al14": [1.97, 8.17, 0.34], "Al15": [7.81, 3.78, 6.49], "Al16": [9.69, 1.61, 2.25], "Al17": [3.84, 7.44, 8.91], "Al18": [6.01, 8.2, 6.85], "Al19": [8.77, 5.45, 8.91], "Al20": [4.64, 2.1, 4.0], "Al21": [2.36, 0.94, 8.54], "Al22": [9.95, 7.95, 9.27], "Al23": [9.3, 7.01, 3.03], "Al24": [0.28, 5.63, 0.72], "Al25": [6.92, 1.86, 1.5], "Al26": [3.53, 3.02, 10.41], "Al27": [8.29, 2.46, 8.82], "Al28": [2.07, 0.73, 1.0], "Al29": [0.48, 2.52, 6.94], "Al30": [1.43, 8.69, 7.69], "Al31": [2.34, 6.33, 3.1], "Al32": [4.79, 7.46, 1.51], "Al33": [3.37, 9.71, 3.6], "Al34": [5.03, 2.28, 7.23], "Al35": [3.55, 10.23, 6.75], "Al36": [7.92, 4.07, 3.42], "Al37": [2.69, 4.0, 5.0], "Al38": [4.94, 5.2, 5.42], "Al39": [5.03, 4.35, 2.28], "Al40": [3.0, 4.25, 7.91], "Al41": [9.11, 1.53, 5.36], "Al42": [6.05, 3.78, 9.64], "Al43": [5.94, 10.16, 3.1], "Al44": [8.3, 9.64, 1.15], "O45": [1.94, 4.58, 3.37], "O46": [7.37, 9.26, 7.85], "O47": [2.87, 2.28, 4.47], "O48": [5.61, 1.81, 5.51], "O49": [8.24, 3.07, 4.85], "O50": [7.26, 5.09, 9.97], "O51": [0.45, 1.38, 5.6], "O52": [5.01, 6.96, 5.99], "O53": [10.07, 8.86, 7.75], "O54": [2.48, 8.13, 3.67], "O55": [6.75, 4.95, 2.36], "O56": [8.8, 0.74, 9.12], "O57": [8.7, 5.3, 7.07], "O58": [3.09, 5.77, 5.11], "O59": [8.58, 5.74, 4.06], "O60": [0.42, 1.44, 0.49], "O61": [3.13, 1.2, 10.1], "O62": [4.38, 0.35, 3.52], "O63": [6.9, 3.4, 7.97], "O64": [2.2, 10.81, 2.81], "O65": [1.96, 10.34, 7.85], "O66": [0.55, 2.14, 3.14], "O67": [9.4, 3.76, 9.33], "O68": [7.03, 10.84, 1.94], "O69": [7.63, 7.79, 6.01], "O70": [8.44, 10.92, 6.26], "O71": [6.68, 4.94, 5.61], "O72": [0.93, 1.95, 8.52], "O73": [2.21, 3.86, 9.5], "O74": [0.57, 3.97, 1.0], "O75": [9.1, 6.2, 1.45], "O76": [1.55, 7.63, 6.25], "O77": [3.39, 8.48, 7.52], "O78": [3.28, 6.01, 8.01], "O79": [5.64, 2.51, 2.51], "O80": [9.16, 0.23, 1.28], "O81": [1.66, 3.81, 6.61], "O82": [7.11, 9.7, 10.31], "O83": [8.29, 7.22, 9.16], "O84": [4.59, 4.06, 4.02], "O85": [6.38, 7.2, 0.72], "O86": [4.09, 6.06, 2.31], "O87": [1.51, 6.75, 1.33], "O88": [4.86, 3.98, 0.5], "O89": [5.26, 9.76, 6.36], "O90": [4.51, 3.19, 8.81], "O91": [9.11, 2.58, 7.05], "O92": [0.46, 6.75, 3.66], "O93": [5.56, 7.6, 8.55], "O94": [9.7, 9.16, 10.57], "O95": [8.35, 2.8, 2.16], "O96": [4.81, 8.87, 2.59], "O97": [3.57, 1.15, 7.28], "O98": [8.56, 8.64, 2.68], "O99": [4.19, 3.9, 6.51], "O100": [6.98, 2.36, 10.28], "O101": [3.71, 7.99, 10.61], "O102": [1.62, 10.07, 10.91], "O103": [6.21, 0.95, 7.76], "O104": [2.65, 10.26, 5.2], "O105": [9.19, 0.72, 3.74], "O106": [2.79, 2.45, 1.48], "O107": [7.01, 10.05, 4.48], "O108": [9.82, 9.03, 5.05], "O109": [10.35, 6.18, 9.54], "O110": [1.44, 7.9, 9.27], "H111": [10.66, 10.88, 8.45]}}, "gap_in_hse06_ev": 5.67, "gap_in_r2scan_ev": 4.57, "levels": [{"charges": "+1/0", "above_valence_edge_in_hse06_ev": 5.64, "below_conduction_edge_in_hse06_ev": 0.03, "above_valence_edge_in_r2scan_ev": 4.61}, {"charges": "0/−1", "above_valence_edge_in_hse06_ev": 2.7, "below_conduction_edge_in_hse06_ev": 2.97, "above_valence_edge_in_r2scan_ev": 1.93}, {"charges": "+1/−1", "above_valence_edge_in_hse06_ev": 4.17, "below_conduction_edge_in_hse06_ev": 1.5, "above_valence_edge_in_r2scan_ev": 3.27}], "vertical_levels": [{"from_charge": "0", "to_charge": "+1", "above_valence_edge_in_hse06_ev": 0.48, "below_conduction_edge_in_hse06_ev": 5.19}, {"from_charge": "0", "to_charge": "−1", "above_valence_edge_in_hse06_ev": 5.27, "below_conduction_edge_in_hse06_ev": 0.41}], "u_by_charge_in_hse06_ev": {"0": -2.95}, "states_in_hse06": [{"charge": "+1", "unpaired_electrons": 0, "carriers": "on or beside the defect", "lowest_of_the_charges_tried_at_fermi_levels": "below 4.17 eV", "formation_energy_in_hse06_ev": -3.12, "formation_energy_in_r2scan_ev": -2.22, "correction_included_in_hse06_ev": 0.26, "bonds_of_the_added_H": "O at 0.99 Å", "unpaired_electrons_tried_in_either_method": [0], "starts": {"HSE06": 1, "r²SCAN": 23}, "largest_force_ev_per_angstrom": 0.016, "relaxed_positions_of_atoms_that_moved_over_0.15_angstrom": {"Al35": [3.69, 10.2, 6.63], "O65": [1.63, 10.41, 7.77], "O77": [3.32, 8.63, 7.57], "H111": [11.58, 11.2, 7.08]}}, {"charge": "0", "unpaired_electrons": 1, "carriers": "on or beside the defect", "formation_energy_in_hse06_ev": 2.52, "formation_energy_in_r2scan_ev": 2.39, "bonds_of_the_added_H": "Al at 1.83 Å", "atoms_with_most_spin": [{"atom": "H111", "spin": 0.56}, {"atom": "O65", "spin": 0.17, "from_the_added_atom_angstrom": 1.6, "bonds": "Al at 1.76, Al at 1.76, Al at 2.03 Å"}], "other_minima": [{"uncorrected_energy_over_this_in_hse06_ev": -0.38, "unpaired_electrons": 1, "carriers": "some trapped elsewhere in the film"}], "unpaired_electrons_tried_in_either_method": [1], "starts": {"HSE06": 2, "r²SCAN": 22}, "largest_force_ev_per_angstrom": 0.017, "relaxed_positions_of_atoms_that_moved_over_0.15_angstrom": {"H111": [11.11, 10.83, 8.81]}}, {"charge": "−1", "unpaired_electrons": 0, "lowest_of_the_charges_tried_at_fermi_levels": "above 4.17 eV", "formation_energy_in_hse06_ev": 5.22, "formation_energy_in_r2scan_ev": 4.32, "correction_included_in_hse06_ev": 0.2, "bonds_of_the_added_H": "Al at 1.61 Å", "unpaired_electrons_tried_in_either_method": [0], "starts": {"HSE06": 1, "r²SCAN": 12}, "largest_force_ev_per_angstrom": 0.023, "relaxed_positions_of_atoms_that_moved_over_0.15_angstrom": {"Al3": [10.23, 11.08, 10.38], "Al14": [2.24, 8.11, 0.47], "Al17": [3.98, 7.33, 8.87], "Al21": [2.19, 0.81, 8.56], "Al22": [10.0, 8.04, 9.39], "Al33": [3.14, 9.71, 3.26], "Al34": [4.89, 2.21, 7.17], "O48": [5.46, 1.71, 5.43], "O56": [8.71, 0.82, 9.01], "O62": [4.2, 0.37, 3.18], "O64": [1.8, 10.96, 2.91], "O65": [1.93, 10.31, 7.64], "O66": [0.44, 2.34, 3.24], "O80": [9.01, 0.42, 1.16], "O96": [4.89, 8.73, 2.64], "O101": [3.86, 7.7, 10.56], "O102": [2.68, 9.75, 11.8], "O110": [1.44, 8.08, 9.45], "H111": [11.7, 10.73, 9.83]}}]}